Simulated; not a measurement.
{"material": "amorphous Al₄₉Si₂₈B₂₃ oxynitride with 25% N", "family": "silicate glasses and oxynitrides", "design": {"base": "Al", "second": "B", "second_percent": 23, "third": "Si", "third_percent": 28, "fourth": null, "fourth_percent": 0, "nitrogen": 25}, "nominal_atomic_percent": {"Al": 19.94, "B": 9.36, "N": 14.83, "O": 44.48, "Si": 11.39}, "method": "One cell of this glass, which learned potentials quenched from the melt and DFT then relaxed. One cell's values scatter about the glass's. Springs kept the hot anions from pairing. So fast a quench leaves more disorder than a real glass has, and the composition may really crystallise or unmix. VASP then calculated the cells in r²SCAN+rVV10 at one k-point, without spin. A cell counts as relaxed if no force is over 0.15 eV/Å. A learned potential proposes how the ions follow a strain or a field, and directions in which it slides are pinned. That can leave one cell's modulus a fifth too high. The moduli are Voigt's averages, an upper bound. Neighbours are counted within 1.32 times the cation's usual distance to its three nearest anions, and their means are over the cations. The mean bond length averages each kind of bond's median. The formation energy is from the elements' crystals and molecules, whose runs had their own cutoff and k-meshes, with no correction. The electrons' responses are plain r²SCAN's. The spectrum is of independent electrons on a finer mesh, with the empty bands raised by HSE06's shift. Tauc's line is fitted where α is 30,000 to 200,000 per cm, and no gap is given where it ends well below the cells' lowest transitions. The index is at 633 nm, from ε∞ in a finite field, with that spectrum's dispersion.", "check_against_measurements": {"summary": "Against measurements on dense films and bulk glasses of oxides and oxynitrides, this method's mean error, and its root-mean-square error in a change, were: density 1% low and 5% (45 cases); Young's modulus 18% low and 21% (29 cases); index 1% high and 3% (34 cases); dielectric constant κ 3% low and 37% (76 cases); Tauc gap 13% low and 23% (31 cases, and 1 with no value). Over amorphous materials of all sorts, they were 1% high and 2% for 50 bond lengths, and 1% high and 13% for 53 coordination numbers. No formation energy or thermal conductivity was compared.", "properties": {"density": {"bar": "met", "least_change_taken_as_resolved": "12%"}, "Young's modulus": {"bar": "missed, with an error in a change of 21% (23% among films), against a bar of 11% and 64% for predicting no change", "least_change_taken_as_resolved": "26%"}, "refractive index": {"bar": "missed, with an error in a change of 4.1% among films, against a bar of 3.5% and 19% for predicting no change", "least_change_taken_as_resolved": "7%"}, "dielectric constant κ": {"bar": "missed, with an error in a change of 37% (45% among films), against a bar of 15% and 90% for predicting no change", "least_change_taken_as_resolved": "57%"}, "Tauc gap": {"bar": "missed, with an error in a change of 23%, against a bar of 9% and 39% for predicting no change", "least_change_taken_as_resolved": "26%"}, "mean bond length": {"bar": "missed, with an error in a change of 2.7% among films, against a bar of 2% and 22% for predicting no change", "least_change_taken_as_resolved": "4%"}, "mean coordination number": {"bar": "missed, with an error in a change of 13% (15% among films), against a bar of 10% and 69% for predicting no change", "least_change_taken_as_resolved": "17%"}}}, "caution": "Some of these results are doubtful; see the notes after them.", "atoms_in_the_cell": {"Al": 20, "B": 9, "N": 15, "O": 45, "Si": 12}, "density_g_per_cm3": 2.8, "youngs_modulus_gpa": 149.76, "mean_coordination": 3.976, "mean_bond_length_angstrom": 1.708, "formation_energy_ev_per_atom": -2.466, "static_dielectric_constant": 6.702, "refractive_index": 1.712, "tauc_gap_ev": 5.391, "bulk_modulus_gpa": 113.289, "shear_modulus_gpa": 58.514, "electronic_dielectric_constant": 2.879, "hse06_gap_between_levels_at_gamma_ev": 4.926, "failures": [], "structure_from_the_learned_potential": {"cubic_cell_side_angstrom": 10.436, "positions_angstrom": {"Al": [[9.848, 0.658, 6.667], [2.641, 6.038, 5.047], [1.144, 3.654, 4.671], [8.972, 8.226, 5.935], [7.58, 9.497, 8.527], [0.652, 1.437, 2.115], [5.219, 0.033, 1.779], [9.435, 2.887, 0.244], [8.526, 6.816, 1.558], [0.38, 8.774, 1.865], [4.585, 0.608, 8.722], [7.658, 1.817, 8.917], [4.725, 7.65, 2.099], [5.079, 2.504, 10.371], [2.343, 4.396, 7.678], [5.762, 1.988, 4.4], [9.04, 2.679, 3.844], [7.262, 2.266, 1.835], [6.544, 9.201, 5.658], [8.274, 10.11, 1.059]], "B": [[3.472, 2.05, 2.645], [7.325, 8.175, 3.377], [4.912, 5.982, 8.171], [0.548, 7.807, 8.591], [5.207, 7.216, 4.651], [4.312, 2.71, 6.661], [2.729, 6.902, 9.042], [7.684, 1.013, 5.411], [6.945, 6.233, 9.622]], "N": [[1.743, 4.849, 0.89], [4.502, 5.962, 4.819], [5.642, 6.734, 9.144], [4.142, 9.275, 2.684], [5.141, 3.194, 5.603], [10.296, 7.172, 1.169], [3.348, 8.109, 9.436], [7.84, 8.569, 4.568], [2.447, 1.097, 2.385], [8.908, 1.509, 5.353], [6.426, 0.571, 5.427], [1.571, 4.925, 6.133], [1.554, 7.387, 5.69], [1.341, 9.062, 3.403], [1.294, 6.671, 9.199]], "O": [[8.958, 2.865, 1.945], [10.273, 9.486, 5.837], [1.893, 9.378, 0.939], [0.968, 1.237, 7.136], [3.453, 5.918, 8.335], [1.35, 3.724, 8.899], [8.397, 5.899, 3.028], [4.837, 0.767, 0.226], [7.31, 6.298, 0.453], [5.65, 9.521, 8.673], [9.965, 10.397, 1.732], [5.467, 8.505, 0.711], [3.412, 3.422, 2.499], [7.742, 5.686, 8.648], [7.626, 8.635, 7.044], [3.443, 3.015, 10.299], [6.941, 0.46, 1.972], [6.311, 3.245, 0.807], [2.32, 2.421, 5.27], [2.392, 10.094, 5.61], [5.146, 8.2, 5.545], [8.316, 1.401, 0.078], [0.806, 9.081, 8.995], [3.929, 1.286, 6.907], [5.895, 1.926, 8.758], [9.458, 6.549, 5.43], [8.15, 9.138, 10.062], [8.436, 0.557, 7.919], [3.777, 6.192, 2.009], [8.722, 3.226, 8.944], [10.153, 7.522, 7.549], [0.373, 2.407, 3.545], [5.508, 5.332, 7.201], [7.899, 8.404, 2.131], [0.716, 2.358, 0.513], [2.901, 0.234, 9.073], [7.196, 2.647, 3.594], [9.802, 4.912, 10.217], [6.003, 7.426, 3.395], [1.946, 5.074, 3.645], [4.753, 1.54, 2.977], [9.582, 4.185, 4.643], [9.926, 5.087, 7.416], [7.117, 5.157, 5.216], [3.763, 3.479, 7.594]], "Si": [[2.618, 9.847, 2.567], [5.552, 4.856, 5.635], [1.314, 8.968, 5.116], [2.803, 4.926, 2.236], [2.237, 9.411, 9.747], [1.912, 3.413, 10.354], [5.06, 8.24, 9.619], [0.622, 5.989, 0.255], [8.558, 5.448, 4.528], [2.326, 1.149, 6.254], [9.075, 4.812, 8.698], [0.383, 6.215, 6.47]]}}, "structure_relaxed_by_dft": {"cubic_cell_side_angstrom": 10.414, "positions_angstrom": {"Al": [[9.841, 0.654, 6.671], [2.632, 6.028, 5.032], [1.141, 3.648, 4.669], [8.955, 8.199, 5.945], [7.558, 9.469, 8.511], [0.642, 1.437, 2.102], [5.206, 0.022, 1.761], [9.414, 2.887, 0.235], [8.5, 6.796, 1.549], [0.36, 8.753, 1.867], [4.569, 0.622, 8.701], [7.639, 1.816, 8.886], [4.725, 7.637, 2.093], [5.079, 2.524, 10.344], [2.354, 4.396, 7.659], [5.75, 1.973, 4.382], [9.033, 2.66, 3.84], [7.255, 2.262, 1.827], [6.524, 9.179, 5.661], [8.259, 10.084, 1.052]], "B": [[3.456, 2.042, 2.639], [7.325, 8.162, 3.377], [4.896, 5.96, 8.157], [0.52, 7.8, 8.572], [5.197, 7.189, 4.643], [4.322, 2.699, 6.653], [2.708, 6.886, 9.019], [7.679, 1.016, 5.401], [6.916, 6.218, 9.609]], "N": [[1.739, 4.839, 0.88], [4.487, 5.937, 4.799], [5.613, 6.717, 9.136], [4.134, 9.253, 2.696], [5.148, 3.179, 5.595], [10.265, 7.159, 1.153], [3.324, 8.098, 9.404], [7.828, 8.546, 4.57], [2.437, 1.092, 2.375], [8.909, 1.503, 5.349], [6.417, 0.571, 5.424], [1.568, 4.912, 6.117], [1.555, 7.376, 5.699], [1.324, 9.04, 3.403], [1.274, 6.661, 9.166]], "O": [[8.958, 2.85, 1.943], [10.253, 9.466, 5.839], [1.881, 9.347, 0.943], [0.981, 1.233, 7.142], [3.438, 5.892, 8.324], [1.347, 3.726, 8.867], [8.391, 5.877, 3.013], [4.837, 0.785, 0.218], [7.273, 6.273, 0.468], [5.636, 9.508, 8.646], [9.938, 10.379, 1.73], [5.444, 8.519, 0.706], [3.405, 3.419, 2.492], [7.719, 5.677, 8.633], [7.6, 8.602, 7.039], [3.443, 3.017, 10.272], [6.927, 0.455, 1.965], [6.317, 3.261, 0.801], [2.326, 2.419, 5.263], [2.398, 10.074, 5.595], [5.134, 8.167, 5.545], [8.291, 1.401, 0.075], [0.789, 9.074, 8.971], [3.934, 1.273, 6.905], [5.881, 1.94, 8.73], [9.449, 6.536, 5.406], [8.132, 9.102, 10.041], [8.417, 0.549, 7.901], [3.768, 6.189, 1.993], [8.703, 3.213, 8.905], [10.104, 7.509, 7.525], [0.388, 2.404, 3.539], [5.499, 5.314, 7.186], [7.904, 8.394, 2.129], [0.715, 2.348, 0.497], [2.889, 0.251, 9.064], [7.193, 2.63, 3.588], [9.772, 4.888, 10.194], [5.999, 7.407, 3.384], [1.93, 5.073, 3.631], [4.747, 1.535, 2.963], [9.57, 4.169, 4.64], [9.898, 5.071, 7.389], [7.106, 5.156, 5.205], [3.763, 3.468, 7.579]], "Si": [[2.608, 9.822, 2.571], [5.541, 4.841, 5.618], [1.31, 8.949, 5.113], [2.796, 4.918, 2.227], [2.219, 9.402, 9.729], [1.908, 3.403, 10.32], [5.036, 8.231, 9.593], [0.615, 5.974, 0.25], [8.547, 5.432, 4.517], [2.334, 1.146, 6.251], [9.049, 4.797, 8.67], [0.385, 6.198, 6.458]]}}, "notes_on_the_results": {"known_limit": "Over the 6 cells of amorphous Al₄₉Si₂₈B₂₃ oxynitride with 25% N, 7 of the 57 B atoms have only two neighbours. The learned potential's fast quench often leaves such atoms, so boron's coordination here, and the properties that depend on it, needn't be a real glass's."}, "run_times": ["melt and quench on the learned potential PET-MAD-S 1.6 (with VASP's single points, to correct its pressure), 6 runs (98 to 103 atoms): 5,478 to 7,716 s each on 4 vCPUs (AMD EPYC).", "r²SCAN+rVV10 relaxation in VASP, 6 runs (98 to 103 atoms): 173 to 386 s each on 16 vCPUs (AMD EPYC, Intel Xeon).", "r²SCAN response to a field in VASP, 4 runs (98 to 103 atoms): 340 to 1,233 s each on 16 vCPUs (AMD EPYC, Intel Xeon).", "r²SCAN+rVV10 force constants in VASP, 4 runs (98 to 103 atoms): 364 to 541 s each on 16 vCPUs (AMD EPYC, Intel Xeon).", "r²SCAN+rVV10 elastic constants in VASP, 6 runs (98 to 103 atoms): 529 to 947 s each on 16 vCPUs (AMD EPYC, Intel Xeon).", "HSE06 levels in VASP, 4 runs (98 to 103 atoms): 75 to 105 s each on 16 vCPUs (AMD EPYC, Intel Xeon).", "r²SCAN optical spectrum in VASP, 4 runs (98 to 103 atoms): 328 to 623 s each on 16 vCPUs (AMD EPYC, Intel Xeon)."]}